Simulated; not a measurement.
{"formula": "Al2BiAs", "space_group": "I-42d", "property": "band gap", "method": {"name": "HSE06, without phonons or spin–orbit coupling, but for the values that name the coupling", "program": "dft", "known_error": "In our tests on 56 compounds of Tl, Pb or Bi, HSE06 without spin–orbit coupling missed the measured gap by 0.5 eV on average, and was usually too wide."}, "notes": ["The change that spin–orbit coupling makes to the gap is from HSE06 made self-consistent with it.", "In our tests on 16 gaps under 4 eV, HSE06 with the coupling was 0.2 eV narrower than measured on average, and it can be 1 eV narrower in an ionic crystal."], "structure": {"cell": {"a": 6.004, "c": 11.914}, "sites": [["Al", "8d", 0.2852, 0.25, 0.125], ["Bi", "4a", 0, 0, 0], ["As", "4b", 0, 0, 0.5]], "relaxed_in": "r²SCAN+rVV10", "starting_structure": "a calculated one from the Alexandria database"}, "values": {"band_gap_eV": 1.4, "gap_type": "direct", "valence_top_at": "Γ", "conduction_bottom_at": "Γ", "least_direct_gap_eV": 1.4, "band_gap_with_spin_orbit_eV": 1.07, "least_direct_gap_with_spin_orbit_eV": 1.07}, "ground_state": {"method": "r²SCAN+rVV10", "program": "dft", "energy_above_hull_meV_per_atom": 44, "band_gap_eV": 1.21, "band_gap_with_spin_orbit_eV": 0.91, "magnetic_order": "none"}, "run_times": {"this_property": ["HSE06 single point with band energies (8 atoms, 75 k-points, bands at 4 k-points): 27 s on 16 vCPUs (AMD EPYC).", "HSE06 single point (8 atoms, 16 k-points): 6 s on 16 vCPUs (AMD EPYC).", "HSE06+SOC single point (8 atoms, 16 k-points): 24 s on 16 vCPUs (AMD EPYC).", "Together these used 15 vCPU-minutes."]}}